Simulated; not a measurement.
{"formula": "LaCO", "space_group": "C2/m", "property": "point defect", "of": {"defect": "La vacancy"}, "method": {"name": "r²SCAN supercell at one k-point, searched from several starting structures in PBEsol, corrected for its size, and set against HSE06's band edges", "program": "VASP 6.6.1, with our DFT code for the band edges and the permittivity, and pydefect 0.10.1 for the correction", "known_error": "This sort of defect wasn't checked systematically, but donors' levels deeper than 0.1 eV were 0.4 eV from measured ones on average, and anion vacancies' 0.6 eV; formation energies were 0.5 eV off for Schottky and Frenkel pairs, nearly all in halides, and a like calculation of neutral oxygen vacancies was 0.8 eV off."}, "notes": ["Charges from +3 to −1 were calculated, in a supercell of 48 atoms whose images lie 9.7 Å apart. There, at one mean-value k-point, away from Γ, VASP relaxed 19 defect structures with PBEsol, and then, with r²SCAN, the best at each charge that the defect held. A relaxation stops, often at its first step in the second functional, once it is predicted to gain under 4 meV more in the first or 8 meV in the second, and that gain is counted. One that runs out of steps may have up to 50 meV left. The size correction (after Kumagai and Oba) uses a static permittivity of 12.9 to 15.1 by axis.", "Only the nearest neighbours are listed, so longer bonds may be left out.", "The remaining notes are on the crystal's structure and ground state.", "The gap in r²SCAN is typically 20 to 30% too narrow, by our tests."], "caution": "Some of these results are doubtful; see the notes after them.", "values": {"stable_charges": null, "transition_levels": null, "formation_energy_with_fermi_level_at_valence_band_top_eV": null, "formation_energy_with_fermi_level_in_mid_gap_eV": null}, "structure": {"cell": {"a": 7.087, "b": 4.003, "c": 7.351, "beta": 95.47}, "sites": [["La", "4i", 0.184, 0, 0.2077], ["C", "4i", 0.4594, 0, 0.5718], ["O", "4i", 0.1524, 0, 0.8794]], "relaxed_in": "r²SCAN", "starting_structure": "a calculated one from the Materials Project"}, "ground_state": {"method": "r²SCAN", "program": "our DFT code", "energy_above_hull_meV_per_atom": 34, "magnetic_order": "none"}, "notes_on_the_results": {"notes": ["The band edges are HSE06's, by our DFT code, 4.4 eV apart. Aligned by the mean electrostatic potential, HSE06's valence-band top lies 0.63 eV below r²SCAN's, and its conduction-band bottom 0.38 eV above r²SCAN's, whose gap is 3.41 eV with the supercell's settings. Unless it is said below, a deep level stays put while those edges move, so its depth changes by that edge's shift.", "The defect's levels aren't settled, since at a charge of +2 a run didn't finish or didn't settle.", "The study goes on without counting those runs of the defect, so none of the numbers below is settled. As the Fermi level rises through the gap, the defect's charge goes from +3 to −1. (+3/−1) isn't settled: at a charge of +1, a further electron may well be held like the one before it, but this method can't show by how much. The charge of −1 may not be stable at all, since the state at a charge of +1 may lie lower.", "At a charge of +3, one O atom nearby moves 2.1 Å, and then has 1 O at 1.48 Å, while one other O atom moves 1.1 Å, and 6 atoms have between them formed 1 C–O bond of 1.23 Å, 1 C–C bond of 1.36 Å and 1 O–O bond of 1.48 Å. At a charge of −1, one C atom nearby moves 1.2 Å towards the site, and then has 1 C at 1.27 Å and 1 O at 1.27 Å.", "Formation energy, not settled: 7.98 eV with the Fermi level in mid-gap (3.61 eV at the valence-band top and 5.77 eV at the conduction-band bottom), under the conditions of growth that favour the defect most, with a chemical potential, counted from the element at 0 K, of −0.83 eV for La, in equilibrium with solid LaC₄ from our own calculations and solid LaC₂ from the Materials Project. These energies put the crystal 34 meV per atom above its competing phases of other formulas, so it is taken as level with them, which narrows the chemical potentials' range or fixes them.", "At a charge of 0 the defect can capture an electron from the conduction-band bottom, which frees 3.02 eV. Its luminescence isn't settled, since its levels aren't, so these numbers are only for information. The atoms then move, by 3.1 amu^½ Å in mass-weighted distance, and give 0.74 eV to phonons, so the emission peaks at 2.27 eV. Of that relaxation, 0.33 eV is the correction for the cell's size, mostly for the ions' polarisation beyond it. The motion and its forces are only those within the cell. By the forces that set off that motion, the phonons' mean energy is 103 meV, and so the Huang–Rhys factor is 7.2. That makes the band 0.65 eV wide at half its height in the cold, and 0.66 eV at 300 K. The two states' parabolas cross 1.7 eV up, which is the classical barrier to capture without light. Any error in HSE06's gap passes into these energies. This capture is at the level (0/−1), 1.41 eV above the valence-band top and 3.02 eV below the conduction-band bottom. That isn't among the levels above, since the state at a charge of 0 misses being stable by 0.24 eV where it comes nearest. In that state the hole traps itself. 41% of its orbital is on one C, with 29% on one O and 16% on another C nearby. The first C's bond to C, of 1.27 Å, lengthens by 0.02 Å, and its 4 bonds to La, of 2.91 to 3.47 Å, lengthen by between 0.04 and 0.22 Å.", "At a charge of +2 at least one starting structure didn't settle, or rearranged the whole cell, and is left out. Much of the conduction-band bottom lies on La, whose 4f levels r²SCAN misplaces, so the defect's levels are less sure than usual.", "These further numbers aren't settled. A state at a charge of +1 isn't counted, since this method can't put a further, loosely held hole on the same footing as the trapped first one. If it is counted, then by r²SCAN's own states, at +3, +2, +1, 0 and −1, without the trapped one, (+3/−1) lies 1.64 eV above the valence-band top, and the metastable (+2/+1) lies 2.15 eV below the conduction-band bottom. A carrier in a wide orbital is counted from its band edge there, and moves with it from r²SCAN to HSE06. The energy of so spread an electron depends on the cell. At its one k-point, the perfect crystal's lowest empty level lies 0.04 eV above the conduction-band bottom. The energy of so spread a hole depends on the cell. At its one k-point, the perfect crystal's highest filled level lies 0.17 eV below the valence-band top."]}, "run_times": {"this_property": ["Our DFT code, r²SCAN single point (6 atoms, 96 k-points): 7 s on 4 vCPUs (AMD EPYC).", "Our DFT code, HSE06 single point with band energies (6 atoms, 50 k-points, bands at 3 k-points): 30 s on 16 vCPUs (AMD EPYC).", "Our DFT code, r²SCAN single point with band energies (6 atoms, 192 k-points, bands at 4 k-points): 9 s on 4 vCPUs (AMD EPYC).", "Our DFT code, r²SCAN DFPT Γ-point phonons, permittivity and Born charges with their ground state (6 atoms, 96 k-points, further k-points of its own for the field's response): 13 s on 16 vCPUs (AMD EPYC).", "pydefect, finite-size charge corrections, 46 runs: 2 to 5 s each on 4 vCPUs, summing to 2.2 min.", "Its runs, timed or not, include those on the perfect crystal, and any on an element, but not those behind its hull of competing phases."]}}